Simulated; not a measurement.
{"step": "CH3N* → CH3* + N*", "face": "NbSi₂(10-12)", "about": "Part of a network of reactions for the thermal atomic layer deposition of NbSi2 on itself. The slab was cut from the crystal at rev-vdW-DF2's lattice (a = 4.810, c = 6.607 Å), and is 7.6 Å thick, with its lowest 52% of atoms held and Si outermost. In rev-vdW-DF2 it had the lowest surface energy, by only 1 to 3%, of 24 endings of 6 low-index faces that aren't polar, each in its smallest cell, at chemical potentials midway between those of the film's equilibria with its two neighbouring solids. In rev-vdW-DF2's tests of this slab with Cl, CO and an adatom, a finer k-mesh than the energies' moved an energy of adsorption by up to 0.006 eV (0.5%), a wider cell (where the site was the same) by 0.01 eV (1.0%), and more held layers by 0.03 eV (2.5%), where the percentages are of those energies' mean size.", "method": "Plane-wave PAW DFT in our DFT code. rev-vdW-DF2 made the structures and vibrations, from starts that learned potentials proposed, and r²SCAN+rVV10, optB88-vdW and RPBE are single points on those structures. optB88-vdW is close kin to rev-vdW-DF2, so their agreement shows little, and RPBE has no dispersion, so it binds large fragments too weakly. A star marks what is adsorbed. Each fragment is alone in its cell on a clean face, where a film that grows is crowded and rough. Energies are electronic, with no zero-point energy unless they say so. The slab is Nb27Si60, with its lowest 45 atoms held, in a cell of 1.53 nm² by 25 Å, with a dipole correction. Its k-mesh is 2×2 shifted for structures and 3×3 shifted for energies, which are extrapolated from a Gaussian smearing of 0.2 eV. Each energy had a search for lower electronic states. rev-vdW-DF2's also tested for a magnet, and the other methods have spin only where it found one. Wavenumbers are with the slab held still, so by the reduced mass the stretch of a bond to one of its atoms is too low, by up to about half where that atom is much the lighter. Reactants and products are each at their lowest found, and apart, from runs that aren't among those timed here. Atoms count as bonded within 1.22 times the sum of their covalent radii plus 0.1 Å, and hollows of different stacking aren't told apart.", "search": "The learned potential PET-MAD began 18 scans and 40 guesses with the bonds half made, and refined the lowest, which it also tried at 24 other places. Another learned potential climbed from 32 copies of the lowest tops. DFT tried 3 of the lowest paths, and a lower one may exist. Moves between sites and conformers are taken to be faster than the step. One calculator jumped between all these structures, which is the likely cause of any warning on its trajectory's energy.", "known_errors": ["Against 15 barriers of small molecules on Ru, Rh, Ir and NiAl, derived from measurements (three are those of functionals that match molecular beams, one of them RPBE), the mean absolute error was 0.41 eV (46% of the mean size) in rev-vdW-DF2, 0.50 (55%) in r²SCAN+rVV10, 0.35 (39%) in optB88-vdW and 0.16 (18%) in RPBE. On average rev-vdW-DF2 put the 7 from the gas 0.56 eV (77%) too low, the 5 splittings on the surface 0.29 eV (31%) too low and the 3 recombinations 0.28 eV (22%) too high. In rev-vdW-DF2, 29 differences between them of over 0.2 eV (0.87 on average) were 58% off, and 86% had the right sign. So rev-vdW-DF2 missed our pass mark (0.2 eV and 25%, with differences under 50% off and 85% right in sign). RPBE met it. Trends between faces are barely tested. No measured case had a halogen, a precursor or a large ligand, or was on Mo or a silicide.", "A random 162 steps were searched again on PET-MAD alone, about three times as hard and from another seed. In rev-vdW-DF2 its top was over 0.1 eV lower (about 14% of a typical barrier) in 24, and that much higher in 11. Only 10 of the lower ones were converged saddles that lead to the products, and those were at most 0.5 eV lower.", "As a test of the program alone, VASP made r²SCAN+rVV10 single points on the same structures for 1099 steps of smaller fragments without spin. Its barriers differed from our DFT code's by a mean 0.004 eV (0.6% of their mean size), and by at most 0.03."], "outcome": "The top is a saddle that was converged on DFT's forces, with a negative curvature along its mode. DFT relaxations from its two sides gave the structures before and after it. Those could stop at 0.05 eV/Å, so either may be a shelf and no true minimum.", "top_above_the_reactants_eV": {"rev-vdW-DF2": 1.83, "r²SCAN+rVV10": 2.03, "optB88-vdW": 1.77, "RPBE": 1.91, "range": "0.26 eV, 14% of their mean size (0.26 eV without RPBE)"}, "reaction_energy_eV": {"rev-vdW-DF2": -0.33, "r²SCAN+rVV10": -0.39, "optB88-vdW": -0.36, "RPBE": -0.29, "range": "0.10 eV, 29% of their mean size (0.06 eV without RPBE)", "signs": "agree"}, "rates": {"about": "By transition-state theory, at kT/h over the highest in free energy of the top and the two sides, with no tunnelling, diffusion or count of equivalent paths. Where two fragments meet, a constant is per site, and is to be multiplied by both coverages. The adsorbate's atoms vibrate harmonically on a rigid slab, with imaginary modes and those under 50 cm⁻¹ raised to that, which understates the entropy of what is loosely bound.", "°C": [200, 300, 400], "forward": {"rev-vdW-DF2_zero_point_change_to_the_top_eV": -0.13, "rev-vdW-DF2_prefactor_over_the_top_at_300_°C_per_s": "2.2e+13", "log10_rate_constant_per_s": {"rev-vdW-DF2": [-4.9, -1.6, 0.7], "r²SCAN+rVV10": [-7.0, -3.4, -0.8], "optB88-vdW": [-4.3, -1.1, 1.1], "RPBE": [-5.7, -2.3, 0.1], "range": [2.7, 2.3, 1.9], "range_without_RPBE": [2.7, 2.3, 1.9]}}, "backward": {"rev-vdW-DF2_zero_point_change_to_the_top_eV": -0.03, "rev-vdW-DF2_prefactor_over_the_top_at_300_°C_per_s": "2.2e+13", "log10_rate_constant_per_s": {"rev-vdW-DF2": [-9.5, -5.4, -2.6], "r²SCAN+rVV10": [-12.2, -7.7, -4.5], "optB88-vdW": [-9.1, -5.1, -2.3], "RPBE": [-9.8, -5.7, -2.8], "range": [3.1, 2.6, 2.2], "range_without_RPBE": [3.1, 2.6, 2.2]}}}, "in_rev-vdW-DF2": {"apart": {"CH3N*": "N to 1 Nb and 2 Si", "CH3*": "C to 1 Nb and 1 Si; H to 1 Nb", "N*": "N to 2 Nb and 1 Si"}, "along_the_path": {"before": {"eV_against_the_top_on_the_structures_mesh": -1.82, "parting_C1–N5_Å": 1.49, "bonded": "N to 2 Nb and 1 Si"}, "top": {"eV_against_the_top_on_the_structures_mesh": 0.0, "parting_C1–N5_Å": 2.15, "bonded": "C to 1 Nb; N to 2 Nb and 1 Si"}, "after": {"eV_against_the_top_on_the_structures_mesh": -2.11, "parting_C1–N5_Å": 3.59, "bonded": "C to 1 Si; N to 2 Nb and 1 Si"}}, "at_the_top": {"bonds_to_the_slab_Å": {"C1–Nb(s)": [2.66], "N5–Si(s)": [1.76], "N5–Nb(s)": [2.01, 2.12]}, "own_bonds_Å": {"C1–H2": 1.09, "C1–H3": 1.09, "C1–H4": 1.09}, "bader_charge_e": -1.54, "bader_charges_e": {"C1": -0.14, "H2": 0.04, "H3": 0.04, "H4": 0.04, "N5": -1.52}, "work_function_eV": {"clean": 4.98, "with_it": 4.77}, "d_band_centre_of_the_bonded_atoms_when_clean_eV": 0.6, "largest_move_of_a_slab_atom_Å": 0.91, "wavenumbers_cm-1": "487i 93 189 235 260 345 633 666 725 1034 1370 1375 2969 3091 3136", "structure_Å": "C1 0.00 0.00 1.52; H2 1.05 0.24 1.72; H3 -0.67 0.82 1.77; H4 -0.29 -0.98 1.91; N5 -1.20 -0.38 -0.22; Nb(s) 0.62 -0.23 -1.06; Nb(s) -2.30 0.89 -1.52; Si(s) -2.52 -1.54 -0.10"}}, "notes_on_the_results": {"doubts": ["N* moves an atom of the slab by 0.78 Å, so it doesn't simply lie on the face as that was cut.", "The top moves an atom of the slab by 0.91 Å, so it doesn't simply lie on the face as that was cut."]}, "run_times": ["a search for a fragment's poses with the learned potential PET-MAD (92 atoms): 144 s on 16 vCPUs (AMD EPYC).", "a search for a step's saddles with the learned potential PET-MAD (92 atoms): 915 s on 16 vCPUs (AMD EPYC).", "rev-vdW-DF2 search for a saddle and its ends in our DFT code, with the learned potential PET-MAD choosing the steps, 2 runs (92 atoms): 478 to 1,961 s each on 16 vCPUs (AMD EPYC, Intel Xeon).", "rev-vdW-DF2 relaxation of a slab in our DFT code (87 atoms): 33 s on 16 vCPUs (AMD EPYC).", "rev-vdW-DF2 single point on a slab in our DFT code, with a search for lower electronic states, 3 runs (87 to 92 atoms): 16 to 203 s each on 16 vCPUs (AMD EPYC).", "r²SCAN+rVV10 single point on a slab in our DFT code, with a search for lower electronic states, 2 runs (87 to 92 atoms): 89 to 257 s each on 16 vCPUs (AMD EPYC, Intel Xeon).", "optB88-vdW single point on a slab in our DFT code, with a search for lower electronic states, 2 runs (87 to 92 atoms): 48 to 74 s each on 16 vCPUs (AMD EPYC, Intel Xeon).", "RPBE single point on a slab in our DFT code, with a search for lower electronic states, 2 runs (87 to 92 atoms): 24 to 45 s each on 16 vCPUs (AMD EPYC).", "searches for saddles and their ends with a learned potential, and not DFT (92 atoms): 13 s on one shared H100.", "rev-vdW-DF2 force constants of an adsorbate by finite differences in our DFT code (92 atoms): 445 s on 16 vCPUs (AMD EPYC)."]}